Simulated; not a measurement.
{"what": "The least recoil energy that knocks Se off a surface, as in sputtering and in the ion step of plasma atomic layer etching", "surface": "a monolayer of WSe₂", "kick": "It's given to the Se atom, 25° from the outward normal, towards one azimuth that was drawn at random from those with no atom straight ahead.", "series": "Other records change the material, its ending, the modifier, its coverage, the kicked atoms or the angle.", "method": "Born–Oppenheimer molecular dynamics in plane-wave PAW DFT, with r²SCAN in VASP, a cutoff of 400 eV and no dipole correction. It has Γ alone, Gaussian smearing of 0.08 eV, whose free energy it follows, and the PAW files Se and W.", "search": "The kicked atoms are given one common velocity, and the rest start still, at 0 K. Velocity Verlet moves them on VASP's forces, with no thermostat and a time step that keeps each move under about 0.1 Å. As bonds stretch, the electrons are solved again from spin-polarised starts, and a lower state is taken. A trial near the threshold then goes back to about where that state became the lower. The energy that it still gains is added to the outward motion of the kicked atoms and their ligands. A trial ends once the leading atom has turned back, or has come clear, with whatever it carries, by 2.5 Å more than the covalent radii's sum and at least 4 Å, or by 0.8 Å less once it's over the whole slab and pulled by under 0.2 eV/Å. One that does neither in 1.6 ps or 700 steps, or that nears the slab's next image, counts as not leaving. One that is clear counts as leaving if it has energy to spare. That is its kinetic energy along the normal, less the binding that remains and the numerical drift of the total energy, of which a hot molecule, or one with atoms that weren't kicked, is charged only its rise's share. The binding comes from the slab and the fragment calculated apart, each neutral and as it stands. Kicks are tried until one that takes it off and one that doesn't lie within 6%. That assumes that a stronger kick never does less, which can fail where the atom runs into others or can take them with it. Where that seemed likely, a weaker kick was tried too.", "limits": "This is one site and one direction, and counts only the first flight. What leaves is taken to be neutral, and the electrons stay in their lowest state that was found. Their total spin is free to change, which a real flight may be too quick for, and would then cost more. There are no vibrations, which would spread the threshold, and no spin–orbit coupling, which would lower it for a heavy open-shell atom. It isn't the ion energy at which sputtering begins, since an ion passes on only part of its energy, and that has to be turned outwards.", "check_against_measurements": "Three thresholds in r²SCAN were checked against electron-beam damage. A threshold's largest part is the energy to free an atom, which was checked by 24 elements' cohesive energies, without zero-point or spin–orbit terms. In r²SCAN those are a mean of 0.36 eV (6%) off, and the differences between elements 0.51 eV (25%), of which 94% have the right sign. Those differences miss the mark of 20% that was set beforehand. The three thresholds meet theirs, which counts as a pass for a compound's bare sheet, though only one of them is such a sheet.", "slab": "W₁₆Se₃₂, over 151 Å². The sheet has the bulk crystal's lattice, and hangs free. Its lattice is r²SCAN+rVV10's, from our DFT code. Its free atoms were relaxed in r²SCAN in VASP, to a largest force of 0.01 eV/Å.", "threshold_in_r²SCAN": {"eV": 6.3, "between_eV": [6.135, 6.472], "found": "as the middle of those two kicks, to within 2.7%", "the_Se_leaves_just_above_it_as": "Se", "ratio_to_the_frozen_removal_energy": 1.08}, "the_kicked_atoms": {"about": "In r²SCAN, before the kick. Bonds are judged by distance, up to 1.25 times the covalent radii's sum, but none is counted between a compound's cations, and only one for an H on a non-metal. Bader's charges scatter by about 0.1 e between like atoms.", "kicked_mass_Da": 79.0, "depth_of_the_Se_under_the_highest_atom_Å": 0.0, "bonds_to_the_rest_Å": {"Se–W": [2.53, 2.53, 2.53]}, "Bader_charges_e": {"the_kicked_Se": -0.5, "mean_of_the_atoms_that_hold_it": {"W": 0.99}}, "the_slab's_gap_on_these_k_points_eV": 2.45}, "frozen_removal_energy": {"about": "The energy to take the kicked atoms far away with every atom frozen, theirs and the slab's, as single points on the r²SCAN structure. The slab and the free atoms are each neutral, and each the lowest that a few starting spins led to. The other methods start from r²SCAN's electronic states, and only rVV10 has long-range dispersion. Nothing relaxes, so it's more than a desorption energy.", "eV": {"r²SCAN": 5.82, "r²SCAN+rVV10": 6.07, "PBEsol": 6.37, "RPBE": 5.01, "HSE06": 5.9}, "the_methods": "agree that it costs energy", "spread_eV": 1.36, "spread_%_of_r²SCAN's": 23.3, "moments_in_r²SCAN_μB": {"free Se": 2, "the slab that is left": 0.0}}, "trials_in_r²SCAN": [{"kick_eV": 6.135, "outcome": "the Se turned back", "after_fs": 699, "steps_calculated": 132, "highest_rise_Å": 3.88, "gained_by_changes_of_spin_state_eV": 0.06, "drift_of_the_total_energy_%_of_the_kick": 0.0}, {"kick_eV": 6.472, "outcome": "Se leaves", "after_fs": 293, "steps_calculated": 63, "highest_rise_Å": 3.98, "kinetic_energy_along_the_normal_eV": 0.3, "binding_that_remains_eV": 0.06, "spare_eV": 0.23, "gained_by_changes_of_spin_state_eV": 0.01, "drift_of_the_total_energy_%_of_the_kick": 0.1}, {"kick_eV": 9.323, "outcome": "Se leaves", "after_fs": 132, "steps_calculated": 52, "highest_rise_Å": 3.92, "kinetic_energy_along_the_normal_eV": 2.74, "binding_that_remains_eV": 0.06, "spare_eV": 2.67, "gained_by_changes_of_spin_state_eV": 0.07, "drift_of_the_total_energy_%_of_the_kick": 0.1}], "the_slowest_flight_that_left": {"about": "In r²SCAN, after the kick of 6.472 eV. The rise, the kinetic energy and the pull are along the normal, for the centre of mass of the kicked atoms with any ligands that hung on them, less any that have broken away. Their moment is that within the PAW spheres, which hold only part of it.", "columns": ["fs", "rise_Å", "kinetic_energy_eV", "the_cell's_potential_energy_eV", "pull_back_eV_per_Å", "moment_μB"], "rows": [[14.73, 0.51, 4.12, 1.39, 3.66, 0.0], [34.99, 1.06, 2.15, 3.63, 3.15, 0.0], [59.7, 1.52, 0.94, 5.06, 1.87, 0.1], [100.56, 2.05, 0.57, 5.52, 0.29, 0.93], [142.56, 2.53, 0.48, 5.68, 0.13, 1.02], [190.56, 3.03, 0.42, 5.63, 0.13, 1.07], [244.56, 3.55, 0.35, 5.58, 0.13, 1.09]], "hardest_pull_eV_per_Å": 3.73, "at_a_rise_of_Å": 0.67, "as_Se_comes_clear": {"angle_from_the_normal_deg": 32, "kinetic_energy_of_its_sideways_motion_eV": 0.12, "kinetic_energy_of_the_slab_eV": 0.51, "largest_move_of_an_atom_of_the_slab_Å": 0.18}}, "least_energy_of_a_particle_that_could_give_the_kick": {"about": "By the kinematics of one elastic head-on collision, from the r²SCAN threshold. They hold only for one direct hit from behind the atom, as by an electron that has crossed a thin foil, and aren't thresholds for a plasma's ions.", "an_ion_eV": {"He": 34.3, "Ne": 9.72, "Ar": 7.06, "Kr": 6.31, "Xe": 6.72}, "an_electron_keV": 191.0}, "tests_of_the_method": {"The frozen removal energy in r²SCAN on a shifted 2×2 mesh": {"eV": 5.75, "difference_eV": -0.07, "difference_%": -1.1}}, "structure": {"about": "In Å, with atoms counted from 0.", "cell": [[13.2, 0.0, 0.0], [-6.6, 11.431, 0.0], [0.0, 0.0, 17.3]], "symbols": ["Se", "Se", "Se", "Se", "Se", "Se", "Se", "Se", "Se", "Se", "Se", "Se", "Se", "Se", "Se", "Se", "W", "W", "W", "W", "W", "W", "W", "W", "W", "W", "W", "W", "W", "W", "W", "W", "Se", "Se", "Se", "Se", "Se", "Se", "Se", "Se", "Se", "Se", "Se", "Se", "Se", "Se", "Se", "Se"], "positions": [[1.651, 0.953, 2.005], [0.0, 3.811, 2.007], [-1.649, 6.669, 2.007], [-3.298, 9.527, 2.008], [4.951, 0.954, 2.007], [3.3, 3.811, 2.007], [1.65, 6.669, 2.007], [0.001, 9.526, 2.008], [8.251, 0.953, 2.008], [6.601, 3.811, 2.008], [4.951, 6.669, 2.008], [3.3, 9.525, 2.008], [11.549, 0.952, 2.007], [9.9, 3.81, 2.008], [8.25, 6.669, 2.008], [6.6, 9.525, 2.007], [0.001, 1.905, 3.667], [-1.65, 4.764, 3.668], [-3.299, 7.622, 3.668], [-4.949, 10.479, 3.667], [3.3, 1.905, 3.667], [1.65, 4.763, 3.668], [0.001, 7.622, 3.668], [-1.649, 10.48, 3.668], [6.601, 1.906, 3.668], [4.951, 4.763, 3.668], [3.301, 7.62, 3.669], [1.651, 10.479, 3.669], [9.901, 1.905, 3.668], [8.251, 4.764, 3.669], [6.601, 7.621, 3.669], [4.951, 10.478, 3.668], [1.651, 0.953, 5.327], [0.0, 3.81, 5.329], [-1.649, 6.67, 5.329], [-3.299, 9.528, 5.329], [4.95, 0.954, 5.328], [3.3, 3.809, 5.328], [1.65, 6.668, 5.329], [0.001, 9.527, 5.329], [8.251, 0.953, 5.329], [6.601, 3.811, 5.33], [4.951, 6.668, 5.329], [3.301, 9.526, 5.329], [11.551, 0.952, 5.328], [9.901, 3.81, 5.329], [8.251, 6.67, 5.329], [6.602, 9.526, 5.328]], "held_atoms": [], "kicked_atoms": [32], "direction_of_the_kick": [0.398, -0.143, 0.906], "moves_of_over_0.2_Å_by_the_end_of_the_trial_at_6.472_eV": {"Se 32": [1.95, -0.44, 3.98]}}, "run_times": ["r²SCAN relaxation in VASP (48 atoms): 405 s on 16 vCPUs (AMD EPYC).", "single point in VASP (r²SCAN), 6 runs (47 to 48 atoms): 68 to 457 s each on 16 vCPUs (AMD EPYC, Intel Xeon).", "single points of a free atom or molecule in VASP, in several spin states (r²SCAN) (1 atoms): 37 s on 16 vCPUs (AMD EPYC).", "a leg of a r²SCAN trajectory in VASP, 6 runs (48 atoms): 476 to 4,688 s each on 16 vCPUs (AMD EPYC, Intel Xeon).", "single points in VASP (r²SCAN, r²SCAN+rVV10, PBEsol, RPBE), 2 runs (47 to 48 atoms): 152 to 175 s each on 16 vCPUs (AMD EPYC, Intel Xeon).", "single points of a free atom or molecule in VASP, in several spin states (r²SCAN, r²SCAN+rVV10, PBEsol, RPBE) (1 atoms): 63 s on 16 vCPUs (AMD EPYC).", "r²SCAN single point in VASP, with Bader's charges by critic2 (48 atoms): 139 s on 16 vCPUs (Intel Xeon).", "single points in VASP (r²SCAN, HSE06), 2 runs (47 to 48 atoms): 284 to 308 s each on 16 vCPUs (AMD EPYC).", "single points of a free atom or molecule in VASP, in several spin states (r²SCAN, HSE06) (1 atoms): 50 s on 16 vCPUs (Intel Xeon)."]}